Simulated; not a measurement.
{"material": "amorphous Sc₀.₈Zr₀.₂O₀.₉₇N₀.₄₂ on 4H-SiC", "family": "amorphous insulators on GaN and silicon carbide", "design": {"channel": "4H-SiC", "host": "Sc", "guest": "Zr", "share": 0.2, "nitrogen": 0.3}, "what": "one periodic stack of amorphous Sc₀.₈Zr₀.₂O₀.₉₇N₀.₄₂ and 4H-SiC(0001), with two interfaces", "formula": "Sc36Zr9C120H24N22O51Si120", "method": "Quenched from the melt with the learned potential PET-MAD, and partly relaxed in r²SCAN with the channel's inner planes held. The barriers use this stack's line-up, HSE06 edges for the channel, and dielectric-dependent PBE0 edges for the vibrating glass. The channel is two mirrored halves, whose backs are capped with hydrogen and face each other across a gap.", "check_against_measurements": {"summary": "Barriers for holes were compared with 18 photoemission values from three groups, mostly of simple oxides on GaN. A change of insulator within one group's values was 0.63 eV off, against 1.03 eV for predicting no change, but among the metal oxides alone it was hardly better than predicting no change. Barriers for electrons failed the same check (1.6 eV off, no better than no change), and oxynitrides, the interface's own dipole and the other properties are unchecked.", "properties": {"barrier for holes": {"bar": "missed, with an error in a change of 0.63 eV, where 0.5 was allowed and predicting no change gives 1.03", "least_change_taken_as_resolved": "0.65 eV"}}, "failed": {"barrier for electrons": "an error in a change of 1.63 eV, against a bar of 0.50 and 1.60 for predicting no change"}}, "known_limit": "Against 12 measured cases on GaN and SiC, ten of this method's conduction edges were within about 0.8 eV, as often high as low. MgO's was about 3 eV too low, and that of an oxide of Al and Ti 1.5 eV too high. So a change in the barrier for electrons between insulators was no better than predicting none.", "caveats": ["By our own rule, a cell is partly crystallised if its cations' strongest Bragg peak is over half a perfect crystal's. Glassy ones have 0.15 to 0.4 of it, and some lie between.", "The hybrid's gaps of these glasses can miss those of real films by about 2 eV either way. Silica's is 9.9 eV against a measured 8.9 (Afanas'ev and Stesmans, 2000), and MgO's barriers on GaN are 2.3 eV for holes and 0.1 for electrons, against a measured 1.2 and 2.8 (Supardan and colleagues, 2019)."], "quench_ps": 13.8, "partly_crystallised": false, "strongest_bragg_peak_of_the_cations": 0.473, "barriers_ev": {"electrons": 0.231, "holes": 0.637}, "r2scan_gap_at_one_k_point_ev": 0.962, "largest_force_left_ev_angstrom": 0.362, "structure_from_learned_potential": {"lattice_angstrom": [[9.228, 5.328, 0.0], [-9.228, 5.328, 0.0], [0.0, 0.0, 46.48]], "sites_fractional": [["Si", 0.003, 0.501, 0.5894], ["Si", 0.1679, 0.8312, 0.5881], ["Si", 0.0022, 0.001, 0.5877], ["Si", 0.1694, 0.3377, 0.5903], ["Si", 0.3384, 0.6696, 0.589], ["Si", 0.3342, 0.1662, 0.5892], ["Si", 0.5045, 0.5047, 0.5908], ["Si", 0.672, 0.8369, 0.5914], ["Si", 0.5003, 0.0021, 0.5907], ["Si", 0.6702, 0.3375, 0.5897], ["Si", 0.8373, 0.6721, 0.591], ["Si", 0.8344, 0.1689, 0.5902], ["C", 0.1692, 0.6652, 0.5755], ["C", 0.3351, 0.0012, 0.5757], ["C", 0.1693, 0.1705, 0.5764], ["C", 0.3361, 0.5017, 0.576], ["C", 0.5041, 0.8373, 0.5767], ["C", 0.5015, 0.3347, 0.5767], ["C", 0.6696, 0.6702, 0.5763], ["C", 0.8353, 0.0033, 0.5762], ["C", 0.6675, 0.1683, 0.5765], ["C", 0.837, 0.5035, 0.5764], ["C", 0.0028, 0.835, 0.5753], ["C", 0.0014, 0.3336, 0.5763], ["Si", 0.1669, 0.6659, 0.5352], ["Si", 0.3341, 0.0004, 0.5354], ["Si", 0.1668, 0.1672, 0.5354], ["Si", 0.334, 0.5004, 0.5356], ["Si", 0.5009, 0.834, 0.5359], ["Si", 0.5004, 0.3338, 0.5358], ["Si", 0.6669, 0.6673, 0.536], ["Si", 0.8336, 0.0002, 0.5355], ["Si", 0.6665, 0.1668, 0.5358], ["Si", 0.8338, 0.5008, 0.5358], ["Si", 0.9999, 0.8336, 0.5351], ["Si", 0.0001, 0.3333, 0.5356], ["C", 0.1667, 0.5, 0.522], ["C", 0.3333, 0.8333, 0.522], ["C", 0.1667, 1.0, 0.522], ["C", 0.3333, 0.3333, 0.522], ["C", 0.5, 0.6667, 0.522], ["C", 0.5, 0.1667, 0.522], ["C", 0.6667, 0.5, 0.522], ["C", 0.8333, 0.8333, 0.522], ["C", 0.6667, 1.0, 0.522], ["C", 0.8333, 0.3333, 0.522], ["C", 0.0, 0.6667, 0.522], ["C", 0.0, 0.1667, 0.522], ["Si", 0.1667, 0.5, 0.4812], ["Si", 0.3333, 0.8333, 0.4812], ["Si", 0.1667, 1.0, 0.4812], ["Si", 0.3333, 0.3333, 0.4812], ["Si", 0.5, 0.6667, 0.4812], ["Si", 0.5, 0.1667, 0.4812], ["Si", 0.6667, 0.5, 0.4812], ["Si", 0.8333, 0.8333, 0.4812], ["Si", 0.6667, 1.0, 0.4812], ["Si", 0.8333, 0.3333, 0.4812], ["Si", 0.0, 0.6667, 0.4812], ["Si", 0.0, 0.1667, 0.4812], ["C", 0.1667, 0.6667, 0.4677], ["C", 0.3333, 0.0, 0.4677], ["C", 0.1667, 0.1667, 0.4677], ["C", 0.3333, 0.5, 0.4677], ["C", 0.5, 0.8333, 0.4677], ["C", 0.5, 0.3333, 0.4677], ["C", 0.6667, 0.6667, 0.4677], ["C", 0.8333, 0.0, 0.4677], ["C", 0.6667, 0.1667, 0.4677], ["C", 0.8333, 0.5, 0.4677], ["C", 0.0, 0.8333, 0.4677], ["C", 0.0, 0.3333, 0.4677], ["Si", 0.1667, 0.6667, 0.4271], ["Si", 0.3333, 0.0, 0.4271], ["Si", 0.1667, 0.1667, 0.4271], ["Si", 0.3333, 0.5, 0.4271], ["Si", 0.5, 0.8333, 0.4271], ["Si", 0.5, 0.3333, 0.4271], ["Si", 0.6667, 0.6667, 0.4271], ["Si", 0.8333, 0.0, 0.4271], ["Si", 0.6667, 0.1667, 0.4271], ["Si", 0.8333, 0.5, 0.4271], ["Si", 0.0, 0.8333, 0.4271], ["Si", 0.0, 0.3333, 0.4271], ["C", 1.0, 0.5, 0.4136], ["C", 0.1667, 0.8333, 0.4136], ["C", 0.0, 0.0, 0.4136], ["C", 0.1667, 0.3333, 0.4136], ["C", 0.3333, 0.6667, 0.4136], ["C", 0.3333, 0.1667, 0.4136], ["C", 0.5, 0.5, 0.4136], ["C", 0.6667, 0.8333, 0.4136], ["C", 0.5, 1.0, 0.4136], ["C", 0.6667, 0.3333, 0.4136], ["C", 0.8333, 0.6667, 0.4136], ["C", 0.8333, 0.1667, 0.4136], ["Si", 1.0, 0.5, 0.3729], ["Si", 0.1667, 0.8333, 0.3729], ["Si", 0.0, 0.0, 0.3729], ["Si", 0.1667, 0.3333, 0.3729], ["Si", 0.3333, 0.6667, 0.3729], ["Si", 0.3333, 0.1667, 0.3729], ["Si", 0.5, 0.5, 0.3729], ["Si", 0.6667, 0.8333, 0.3729], ["Si", 0.5, 1.0, 0.3729], ["Si", 0.6667, 0.3333, 0.3729], ["Si", 0.8333, 0.6667, 0.3729], ["Si", 0.8333, 0.1667, 0.3729], ["C", 0.1667, 0.6667, 0.3593], ["C", 0.3333, 0.0, 0.3593], ["C", 0.1667, 0.1667, 0.3593], ["C", 0.3333, 0.5, 0.3593], ["C", 0.5, 0.8333, 0.3593], ["C", 0.5, 0.3333, 0.3593], ["C", 0.6667, 0.6667, 0.3593], ["C", 0.8333, 0.0, 0.3593], ["C", 0.6667, 0.1667, 0.3593], ["C", 0.8333, 0.5, 0.3593], ["C", 0.0, 0.8333, 0.3593], ["C", 0.0, 0.3333, 0.3593], ["H", 0.1667, 0.6667, 0.3363], ["H", 0.3333, 0.0, 0.3363], ["H", 0.1667, 0.1667, 0.3363], ["H", 0.3333, 0.5, 0.3363], ["H", 0.5, 0.8333, 0.3363], ["H", 0.5, 0.3333, 0.3363], ["H", 0.6667, 0.6667, 0.3363], ["H", 0.8333, 0.0, 0.3363], ["H", 0.6667, 0.1667, 0.3363], ["H", 0.8333, 0.5, 0.3363], ["H", 0.0, 0.8333, 0.3363], ["H", 0.0, 0.3333, 0.3363], ["Si", 0.9935, 0.4974, 0.9976], ["Si", 0.1614, 0.8289, 0.0002], ["Si", 0.9956, 0.9981, 0.9995], ["Si", 0.1583, 0.3312, 0.0006], ["Si", 0.3278, 0.6651, 0.9985], ["Si", 0.3294, 0.1634, 0.0014], ["Si", 0.4959, 0.5003, 0.0011], ["Si", 0.6649, 0.8339, 0.9981], ["Si", 0.4966, 0.9979, 0.9996], ["Si", 0.6609, 0.3318, 0.9991], ["Si", 0.8267, 0.6615, 0.9992], ["Si", 0.8306, 0.1692, 0.0007], ["C", 0.1624, 0.6641, 0.0128], ["C", 0.3292, 0.9964, 0.0134], ["C", 0.1621, 0.164, 0.0135], ["C", 0.3284, 0.4994, 0.0132], ["C", 0.497, 0.8312, 0.0125], ["C", 0.4951, 0.3321, 0.0137], ["C", 0.6638, 0.667, 0.013], ["C", 0.8305, 0.9997, 0.0131], ["C", 0.6615, 0.1651, 0.0131], ["C", 0.8284, 0.4979, 0.0132], ["C", 0.9951, 0.8304, 0.0125], ["C", 0.9956, 0.334, 0.0139], ["Si", 0.1659, 0.666, 0.0537], ["Si", 0.3327, 0.9991, 0.0543], ["Si", 0.1655, 0.1661, 0.0542], ["Si", 0.3324, 0.5004, 0.054], ["Si", 0.4996, 0.8328, 0.0536], ["Si", 0.4995, 0.3334, 0.0543], ["Si", 0.6664, 0.667, 0.0539], ["Si", 0.8328, 0.9998, 0.0539], ["Si", 0.6659, 0.1665, 0.054], ["Si", 0.8327, 0.4997, 0.0537], ["Si", 0.999, 0.8325, 0.0539], ["Si", 0.9992, 0.3339, 0.0541], ["C", 0.1667, 0.5, 0.0676], ["C", 0.3333, 0.8333, 0.0676], ["C", 0.1667, 1.0, 0.0676], ["C", 0.3333, 0.3333, 0.0676], ["C", 0.5, 0.6667, 0.0676], ["C", 0.5, 0.1667, 0.0676], ["C", 0.6667, 0.5, 0.0676], ["C", 0.8333, 0.8333, 0.0676], ["C", 0.6667, 1.0, 0.0676], ["C", 0.8333, 0.3333, 0.0676], ["C", 0.0, 0.6667, 0.0676], ["C", 0.0, 0.1667, 0.0676], ["Si", 0.1667, 0.5, 0.1083], ["Si", 0.3333, 0.8333, 0.1083], ["Si", 0.1667, 1.0, 0.1083], ["Si", 0.3333, 0.3333, 0.1083], ["Si", 0.5, 0.6667, 0.1083], ["Si", 0.5, 0.1667, 0.1083], ["Si", 0.6667, 0.5, 0.1083], ["Si", 0.8333, 0.8333, 0.1083], ["Si", 0.6667, 1.0, 0.1083], ["Si", 0.8333, 0.3333, 0.1083], ["Si", 0.0, 0.6667, 0.1083], ["Si", 0.0, 0.1667, 0.1083], ["C", 0.1667, 0.6667, 0.1219], ["C", 0.3333, 0.0, 0.1219], ["C", 0.1667, 0.1667, 0.1219], ["C", 0.3333, 0.5, 0.1219], ["C", 0.5, 0.8333, 0.1219], ["C", 0.5, 0.3333, 0.1219], ["C", 0.6667, 0.6667, 0.1219], ["C", 0.8333, 0.0, 0.1219], ["C", 0.6667, 0.1667, 0.1219], ["C", 0.8333, 0.5, 0.1219], ["C", 0.0, 0.8333, 0.1219], ["C", 0.0, 0.3333, 0.1219], ["Si", 0.1667, 0.6667, 0.1625], ["Si", 0.3333, 0.0, 0.1625], ["Si", 0.1667, 0.1667, 0.1625], ["Si", 0.3333, 0.5, 0.1625], ["Si", 0.5, 0.8333, 0.1625], ["Si", 0.5, 0.3333, 0.1625], ["Si", 0.6667, 0.6667, 0.1625], ["Si", 0.8333, 0.0, 0.1625], ["Si", 0.6667, 0.1667, 0.1625], ["Si", 0.8333, 0.5, 0.1625], ["Si", 0.0, 0.8333, 0.1625], ["Si", 0.0, 0.3333, 0.1625], ["C", 1.0, 0.5, 0.1759], ["C", 0.1667, 0.8333, 0.1759], ["C", 0.0, 0.0, 0.1759], ["C", 0.1667, 0.3333, 0.1759], ["C", 0.3333, 0.6667, 0.1759], ["C", 0.3333, 0.1667, 0.1759], ["C", 0.5, 0.5, 0.1759], ["C", 0.6667, 0.8333, 0.1759], ["C", 0.5, 1.0, 0.1759], ["C", 0.6667, 0.3333, 0.1759], ["C", 0.8333, 0.6667, 0.1759], ["C", 0.8333, 0.1667, 0.1759], ["Si", 1.0, 0.5, 0.2167], ["Si", 0.1667, 0.8333, 0.2167], ["Si", 0.0, 0.0, 0.2167], ["Si", 0.1667, 0.3333, 0.2167], ["Si", 0.3333, 0.6667, 0.2167], ["Si", 0.3333, 0.1667, 0.2167], ["Si", 0.5, 0.5, 0.2167], ["Si", 0.6667, 0.8333, 0.2167], ["Si", 0.5, 1.0, 0.2167], ["Si", 0.6667, 0.3333, 0.2167], ["Si", 0.8333, 0.6667, 0.2167], ["Si", 0.8333, 0.1667, 0.2167], ["C", 0.1667, 0.6667, 0.2302], ["C", 0.3333, 0.0, 0.2302], ["C", 0.1667, 0.1667, 0.2302], ["C", 0.3333, 0.5, 0.2302], ["C", 0.5, 0.8333, 0.2302], ["C", 0.5, 0.3333, 0.2302], ["C", 0.6667, 0.6667, 0.2302], ["C", 0.8333, 0.0, 0.2302], ["C", 0.6667, 0.1667, 0.2302], ["C", 0.8333, 0.5, 0.2302], ["C", 0.0, 0.8333, 0.2302], ["C", 0.0, 0.3333, 0.2302], ["H", 0.1667, 0.6667, 0.2533], ["H", 0.3333, 0.0, 0.2533], ["H", 0.1667, 0.1667, 0.2533], ["H", 0.3333, 0.5, 0.2533], ["H", 0.5, 0.8333, 0.2533], ["H", 0.5, 0.3333, 0.2533], ["H", 0.6667, 0.6667, 0.2533], ["H", 0.8333, 0.0, 0.2533], ["H", 0.6667, 0.1667, 0.2533], ["H", 0.8333, 0.5, 0.2533], ["H", 0.0, 0.8333, 0.2533], ["H", 0.0, 0.3333, 0.2533], ["O", 0.824, 0.1729, 0.6255], ["Sc", 0.332, 0.6743, 0.879], ["O", 0.8584, 0.0241, 0.7432], ["O", 0.3441, 0.6683, 0.6246], ["O", 0.1036, 0.9794, 0.8531], ["N", 0.7378, 0.7387, 0.8505], ["O", 0.0936, 0.8769, 0.6737], ["Sc", 0.9881, 0.8175, 0.9364], ["N", 0.3266, 0.4921, 0.678], ["Sc", 0.1885, 0.5311, 0.6504], ["N", 0.9839, 0.8401, 0.7269], ["N", 0.6691, 0.8386, 0.9607], ["Sc", 0.81, 0.4441, 0.9369], ["O", 0.4314, 0.4966, 0.7962], ["N", 0.9884, 0.4975, 0.9615], ["N", 0.2905, 0.9471, 0.7427], ["O", 0.2973, 0.2786, 0.854], ["Sc", 0.3177, 0.3263, 0.9478], ["O", 0.1781, 0.1523, 0.7406], ["Sc", 0.4684, 0.9349, 0.8276], ["Zr", 0.3447, 0.3334, 0.6531], ["O", 0.1699, 0.9981, 0.9121], ["Zr", 0.9535, 0.4172, 0.8708], ["Sc", 0.0201, 0.0469, 0.7725], ["O", 0.3244, 0.6706, 0.9628], ["Sc", 0.9233, 0.8799, 0.826], ["Zr", 0.8383, 0.0304, 0.9403], ["O", 0.4104, 0.1736, 0.7944], ["Zr", 0.6226, 0.1294, 0.881], ["O", 0.9261, 0.068, 0.8981], ["N", 0.2821, 0.7752, 0.8469], ["Sc", 0.1614, 0.5499, 0.7199], ["N", 0.5129, 0.3724, 0.6808], ["O", 0.6312, 0.0839, 0.7965], ["O", 0.016, 0.327, 0.7122], ["O", 0.8272, 0.9977, 0.6848], ["O", 0.8194, 0.8, 0.912], ["O", 0.3885, 0.5572, 0.8509], ["O", 0.3902, 0.0429, 0.6881], ["O", 0.3277, 0.1591, 0.9654], ["Sc", 0.5665, 0.2392, 0.701], ["Sc", 0.5067, 0.5259, 0.7071], ["Sc", 0.4468, 0.458, 0.8837], ["O", 0.6532, 0.3312, 0.9645], ["Zr", 0.8165, 0.63, 0.8816], ["O", 0.8002, 0.3095, 0.9036], ["Sc", 0.8151, 0.1447, 0.8273], ["N", 0.3298, 0.8433, 0.9104], ["Sc", 0.2926, 0.1282, 0.8286], ["O", 0.1459, 0.523, 0.8958], ["O", 0.0405, 0.8834, 0.7915], ["O", 0.6832, 0.3497, 0.6251], ["O", 0.5159, 0.7904, 0.7959], ["O", 0.1986, 0.1678, 0.6816], ["Sc", 0.4314, 0.8959, 0.7141], ["Sc", 0.659, 0.0063, 0.6529], ["O", 0.8346, 0.1725, 0.9654], ["O", 0.7154, 0.1894, 0.6792], ["Sc", 0.6863, 0.9633, 0.7727], ["Sc", 0.8158, 0.142, 0.7127], ["O", 0.1734, 0.8221, 0.6223], ["Sc", 0.1853, 0.2965, 0.7111], ["O", 0.2798, 0.3169, 0.9073], ["Zr", 0.7005, 0.862, 0.8831], ["O", 0.6198, 0.7152, 0.7401], ["N", 0.9747, 0.6542, 0.9115], ["O", 0.8273, 0.4854, 0.6779], ["N", 0.6366, 0.971, 0.8546], ["Sc", 0.1289, 0.1344, 0.8864], ["O", 0.0095, 0.4885, 0.6249], ["Sc", 0.8634, 0.8522, 0.6498], ["O", 0.1429, 0.6292, 0.6826], ["Sc", 0.9839, 0.6731, 0.6946], ["N", 0.6136, 0.0525, 0.7345], ["N", 0.6333, 0.489, 0.9032], ["O", 0.7445, 0.2584, 0.8506], ["Zr", 0.1918, 0.009, 0.7107], ["N", 0.5045, 0.5035, 0.6272], ["O", 0.9873, 0.9916, 0.9634], ["Sc", 0.4336, 0.6304, 0.7623], ["O", 0.5114, 0.2799, 0.7403], ["O", 0.6609, 0.9997, 0.9135], ["O", 0.1776, 0.3482, 0.6257], ["O", 0.4819, 0.9898, 0.964], ["N", 0.8425, 0.6867, 0.6269], ["Sc", 0.3571, 0.3038, 0.7679], ["N", 0.8551, 0.9982, 0.8026], ["Sc", 0.491, 0.8306, 0.9373], ["Sc", 0.2199, 0.3741, 0.8273], ["O", 0.1838, 0.213, 0.798], ["O", 0.5078, 0.844, 0.6774], ["O", 0.0274, 0.6097, 0.7348], ["Zr", 0.7969, 0.8392, 0.7155], ["O", 0.3222, 0.1556, 0.6249], ["Sc", 0.5149, 0.6868, 0.6525], ["N", 0.42, 0.0701, 0.8586], ["O", 0.1565, 0.3243, 0.9656], ["O", 0.3364, 0.7112, 0.7383], ["O", 0.1589, 0.8315, 0.9636], ["N", 0.7018, 0.693, 0.6806], ["Sc", 0.5498, 0.6655, 0.8235], ["N", 0.0207, 0.312, 0.842], ["O", 0.4935, 0.0056, 0.6262], ["N", 0.5171, 0.6916, 0.9037], ["O", 0.4911, 0.4998, 0.9652], ["N", 0.6822, 0.8527, 0.628], ["N", 0.3393, 0.4468, 0.738], ["Sc", 0.3204, 0.9918, 0.9406], ["Sc", 0.2919, 0.9754, 0.648], ["Sc", 0.6432, 0.6453, 0.9367], ["O", 0.9082, 0.5593, 0.8531], ["Sc", 0.6862, 0.5214, 0.6525], ["O", 0.8188, 0.6595, 0.9632], ["Sc", 0.0972, 0.7906, 0.7588], ["Sc", 0.1417, 0.6276, 0.9338], ["Zr", 0.236, 0.8914, 0.875], ["Sc", 0.4967, 0.111, 0.7635], ["Sc", 0.8337, 0.3459, 0.6496]]}, "structure_after_r2scan": {"lattice_angstrom": [[9.228, 5.328, 0.0], [-9.228, 5.328, 0.0], [0.0, 0.0, 46.48]], "sites_fractional": [["Si", 0.0019, 0.5017, 0.5886], ["Si", 0.1709, 0.8346, 0.589], ["Si", 0.0029, 0.0012, 0.5819], ["Si", 0.1682, 0.3358, 0.5896], ["Si", 0.3357, 0.6692, 0.5886], ["Si", 0.3379, 0.1642, 0.5906], ["Si", 0.5013, 0.5019, 0.5914], ["Si", 0.6678, 0.8344, 0.5912], ["Si", 0.5037, 0.0038, 0.5892], ["Si", 0.6721, 0.3391, 0.591], ["Si", 0.8354, 0.6718, 0.5923], ["Si", 0.836, 0.1733, 0.5908], ["C", 0.1685, 0.6677, 0.5755], ["C", 0.3367, 0.0015, 0.5756], ["C", 0.1713, 0.1692, 0.5767], ["C", 0.3346, 0.501, 0.576], ["C", 0.503, 0.8363, 0.5762], ["C", 0.5022, 0.3341, 0.5774], ["C", 0.6682, 0.669, 0.5769], ["C", 0.8354, 0.0038, 0.5771], ["C", 0.6702, 0.171, 0.5765], ["C", 0.8363, 0.5049, 0.5766], ["C", 0.0027, 0.8343, 0.5758], ["C", 0.0019, 0.3338, 0.5759], ["Si", 0.1671, 0.6667, 0.5353], ["Si", 0.3346, 0.0005, 0.5354], ["Si", 0.1683, 0.1677, 0.5348], ["Si", 0.3337, 0.5004, 0.5357], ["Si", 0.5003, 0.8332, 0.5357], ["Si", 0.501, 0.3334, 0.5363], ["Si", 0.6662, 0.6663, 0.5363], ["Si", 0.8328, 0.0003, 0.535], ["Si", 0.6673, 0.1682, 0.5359], ["Si", 0.833, 0.5008, 0.536], ["Si", 0.9999, 0.8323, 0.5348], ["Si", 0.0, 0.3335, 0.5355], ["C", 0.1667, 0.5, 0.522], ["C", 0.3333, 0.8333, 0.522], ["C", 0.1667, 1.0, 0.522], ["C", 0.3333, 0.3333, 0.522], ["C", 0.5, 0.6667, 0.522], ["C", 0.5, 0.1667, 0.522], ["C", 0.6667, 0.5, 0.522], ["C", 0.8333, 0.8333, 0.522], ["C", 0.6667, 1.0, 0.522], ["C", 0.8333, 0.3333, 0.522], ["C", 0.0, 0.6667, 0.522], ["C", 0.0, 0.1667, 0.522], ["Si", 0.1667, 0.5, 0.4812], ["Si", 0.3333, 0.8333, 0.4812], ["Si", 0.1667, 1.0, 0.4812], ["Si", 0.3333, 0.3333, 0.4812], ["Si", 0.5, 0.6667, 0.4812], ["Si", 0.5, 0.1667, 0.4812], ["Si", 0.6667, 0.5, 0.4812], ["Si", 0.8333, 0.8333, 0.4812], ["Si", 0.6667, 1.0, 0.4812], ["Si", 0.8333, 0.3333, 0.4812], ["Si", 0.0, 0.6667, 0.4812], ["Si", 0.0, 0.1667, 0.4812], ["C", 0.1667, 0.6667, 0.4677], ["C", 0.3333, 0.0, 0.4677], ["C", 0.1667, 0.1667, 0.4677], ["C", 0.3333, 0.5, 0.4677], ["C", 0.5, 0.8333, 0.4677], ["C", 0.5, 0.3333, 0.4677], ["C", 0.6667, 0.6667, 0.4677], ["C", 0.8333, 0.0, 0.4677], ["C", 0.6667, 0.1667, 0.4677], ["C", 0.8333, 0.5, 0.4677], ["C", 0.0, 0.8333, 0.4677], ["C", 0.0, 0.3333, 0.4677], ["Si", 0.1667, 0.6667, 0.4271], ["Si", 0.3333, 0.0, 0.4271], ["Si", 0.1667, 0.1667, 0.4271], ["Si", 0.3333, 0.5, 0.4271], ["Si", 0.5, 0.8333, 0.4271], ["Si", 0.5, 0.3333, 0.4271], ["Si", 0.6667, 0.6667, 0.4271], ["Si", 0.8333, 0.0, 0.4271], ["Si", 0.6667, 0.1667, 0.4271], ["Si", 0.8333, 0.5, 0.4271], ["Si", 0.0, 0.8333, 0.4271], ["Si", 0.0, 0.3333, 0.4271], ["C", 1.0, 0.5, 0.4136], ["C", 0.1667, 0.8333, 0.4136], ["C", 0.0, 0.0, 0.4136], ["C", 0.1667, 0.3333, 0.4136], ["C", 0.3333, 0.6667, 0.4136], ["C", 0.3333, 0.1667, 0.4136], ["C", 0.5, 0.5, 0.4136], ["C", 0.6667, 0.8333, 0.4136], ["C", 0.5, 1.0, 0.4136], ["C", 0.6667, 0.3333, 0.4136], ["C", 0.8333, 0.6667, 0.4136], ["C", 0.8333, 0.1667, 0.4136], ["Si", 1.0, 0.5, 0.3729], ["Si", 0.1667, 0.8333, 0.3729], ["Si", 0.0, 0.0, 0.3729], ["Si", 0.1667, 0.3333, 0.3729], ["Si", 0.3333, 0.6667, 0.3729], ["Si", 0.3333, 0.1667, 0.3729], ["Si", 0.5, 0.5, 0.3729], ["Si", 0.6667, 0.8333, 0.3729], ["Si", 0.5, 1.0, 0.3729], ["Si", 0.6667, 0.3333, 0.3729], ["Si", 0.8333, 0.6667, 0.3729], ["Si", 0.8333, 0.1667, 0.3729], ["C", 0.1667, 0.6667, 0.3593], ["C", 0.3333, 0.0, 0.3593], ["C", 0.1667, 0.1667, 0.3593], ["C", 0.3333, 0.5, 0.3593], ["C", 0.5, 0.8333, 0.3593], ["C", 0.5, 0.3333, 0.3593], ["C", 0.6667, 0.6667, 0.3593], ["C", 0.8333, 0.0, 0.3593], ["C", 0.6667, 0.1667, 0.3593], ["C", 0.8333, 0.5, 0.3593], ["C", 0.0, 0.8333, 0.3593], ["C", 0.0, 0.3333, 0.3593], ["H", 0.1667, 0.6667, 0.3363], ["H", 0.3333, 0.0, 0.3363], ["H", 0.1667, 0.1667, 0.3363], ["H", 0.3333, 0.5, 0.3363], ["H", 0.5, 0.8333, 0.3363], ["H", 0.5, 0.3333, 0.3363], ["H", 0.6667, 0.6667, 0.3363], ["H", 0.8333, 0.0, 0.3363], ["H", 0.6667, 0.1667, 0.3363], ["H", 0.8333, 0.5, 0.3363], ["H", 0.0, 0.8333, 0.3363], ["H", 0.0, 0.3333, 0.3363], ["Si", 0.9953, 0.4973, 0.9981], ["Si", 0.1633, 0.8294, 0.0005], ["Si", 0.9973, 0.9985, 0.9998], ["Si", 0.1603, 0.3311, 0.0008], ["Si", 0.3295, 0.6651, 0.9989], ["Si", 0.3311, 0.1638, 0.0016], ["Si", 0.4973, 0.5, 0.0013], ["Si", 0.6665, 0.8338, 0.9983], ["Si", 0.4983, 0.9979, 0.9999], ["Si", 0.6626, 0.3316, 0.9994], ["Si", 0.8286, 0.6616, 0.9996], ["Si", 0.832, 0.1687, 0.0008], ["C", 0.164, 0.6646, 0.013], ["C", 0.3308, 0.9969, 0.0135], ["C", 0.1638, 0.1641, 0.0136], ["C", 0.3298, 0.4994, 0.0134], ["C", 0.4985, 0.8313, 0.0127], ["C", 0.4968, 0.3322, 0.0138], ["C", 0.6652, 0.6667, 0.0131], ["C", 0.832, 0.9998, 0.0133], ["C", 0.6633, 0.1651, 0.0132], ["C", 0.8298, 0.4979, 0.0133], ["C", 0.9967, 0.8307, 0.0127], ["C", 0.9971, 0.3335, 0.014], ["Si", 0.1661, 0.666, 0.0537], ["Si", 0.3329, 0.9991, 0.0543], ["Si", 0.1657, 0.166, 0.0542], ["Si", 0.3325, 0.5002, 0.054], ["Si", 0.4999, 0.8328, 0.0536], ["Si", 0.4997, 0.3333, 0.0543], ["Si", 0.6665, 0.6668, 0.0539], ["Si", 0.8329, 0.9997, 0.0539], ["Si", 0.6661, 0.1664, 0.0539], ["Si", 0.8328, 0.4996, 0.0538], ["Si", 0.9992, 0.8325, 0.0539], ["Si", 0.9995, 0.3337, 0.0541], ["C", 0.1667, 0.5, 0.0676], ["C", 0.3333, 0.8333, 0.0676], ["C", 0.1667, 1.0, 0.0676], ["C", 0.3333, 0.3333, 0.0676], ["C", 0.5, 0.6667, 0.0676], ["C", 0.5, 0.1667, 0.0676], ["C", 0.6667, 0.5, 0.0676], ["C", 0.8333, 0.8333, 0.0676], ["C", 0.6667, 1.0, 0.0676], ["C", 0.8333, 0.3333, 0.0676], ["C", 0.0, 0.6667, 0.0676], ["C", 0.0, 0.1667, 0.0676], ["Si", 0.1667, 0.5, 0.1083], ["Si", 0.3333, 0.8333, 0.1083], ["Si", 0.1667, 1.0, 0.1083], ["Si", 0.3333, 0.3333, 0.1083], ["Si", 0.5, 0.6667, 0.1083], ["Si", 0.5, 0.1667, 0.1083], ["Si", 0.6667, 0.5, 0.1083], ["Si", 0.8333, 0.8333, 0.1083], ["Si", 0.6667, 1.0, 0.1083], ["Si", 0.8333, 0.3333, 0.1083], ["Si", 0.0, 0.6667, 0.1083], ["Si", 0.0, 0.1667, 0.1083], ["C", 0.1667, 0.6667, 0.1219], ["C", 0.3333, 0.0, 0.1219], ["C", 0.1667, 0.1667, 0.1219], ["C", 0.3333, 0.5, 0.1219], ["C", 0.5, 0.8333, 0.1219], ["C", 0.5, 0.3333, 0.1219], ["C", 0.6667, 0.6667, 0.1219], ["C", 0.8333, 0.0, 0.1219], ["C", 0.6667, 0.1667, 0.1219], ["C", 0.8333, 0.5, 0.1219], ["C", 0.0, 0.8333, 0.1219], ["C", 0.0, 0.3333, 0.1219], ["Si", 0.1667, 0.6667, 0.1625], ["Si", 0.3333, 0.0, 0.1625], ["Si", 0.1667, 0.1667, 0.1625], ["Si", 0.3333, 0.5, 0.1625], ["Si", 0.5, 0.8333, 0.1625], ["Si", 0.5, 0.3333, 0.1625], ["Si", 0.6667, 0.6667, 0.1625], ["Si", 0.8333, 0.0, 0.1625], ["Si", 0.6667, 0.1667, 0.1625], ["Si", 0.8333, 0.5, 0.1625], ["Si", 0.0, 0.8333, 0.1625], ["Si", 0.0, 0.3333, 0.1625], ["C", 1.0, 0.5, 0.1759], ["C", 0.1667, 0.8333, 0.1759], ["C", 0.0, 0.0, 0.1759], ["C", 0.1667, 0.3333, 0.1759], ["C", 0.3333, 0.6667, 0.1759], ["C", 0.3333, 0.1667, 0.1759], ["C", 0.5, 0.5, 0.1759], ["C", 0.6667, 0.8333, 0.1759], ["C", 0.5, 1.0, 0.1759], ["C", 0.6667, 0.3333, 0.1759], ["C", 0.8333, 0.6667, 0.1759], ["C", 0.8333, 0.1667, 0.1759], ["Si", 1.0, 0.5, 0.2167], ["Si", 0.1667, 0.8333, 0.2167], ["Si", 0.0, 0.0, 0.2167], ["Si", 0.1667, 0.3333, 0.2167], ["Si", 0.3333, 0.6667, 0.2167], ["Si", 0.3333, 0.1667, 0.2167], ["Si", 0.5, 0.5, 0.2167], ["Si", 0.6667, 0.8333, 0.2167], ["Si", 0.5, 1.0, 0.2167], ["Si", 0.6667, 0.3333, 0.2167], ["Si", 0.8333, 0.6667, 0.2167], ["Si", 0.8333, 0.1667, 0.2167], ["C", 0.1667, 0.6667, 0.2302], ["C", 0.3333, 0.0, 0.2302], ["C", 0.1667, 0.1667, 0.2302], ["C", 0.3333, 0.5, 0.2302], ["C", 0.5, 0.8333, 0.2302], ["C", 0.5, 0.3333, 0.2302], ["C", 0.6667, 0.6667, 0.2302], ["C", 0.8333, 0.0, 0.2302], ["C", 0.6667, 0.1667, 0.2302], ["C", 0.8333, 0.5, 0.2302], ["C", 0.0, 0.8333, 0.2302], ["C", 0.0, 0.3333, 0.2302], ["H", 0.1667, 0.6667, 0.2533], ["H", 0.3333, 0.0, 0.2533], ["H", 0.1667, 0.1667, 0.2533], ["H", 0.3333, 0.5, 0.2533], ["H", 0.5, 0.8333, 0.2533], ["H", 0.5, 0.3333, 0.2533], ["H", 0.6667, 0.6667, 0.2533], ["H", 0.8333, 0.0, 0.2533], ["H", 0.6667, 0.1667, 0.2533], ["H", 0.8333, 0.5, 0.2533], ["H", 0.0, 0.8333, 0.2533], ["H", 0.0, 0.3333, 0.2533], ["O", 0.8294, 0.1791, 0.6262], ["Sc", 0.3361, 0.6671, 0.8795], ["O", 0.8698, 0.0069, 0.7441], ["O", 0.3356, 0.667, 0.6242], ["O", 0.1149, 0.9774, 0.8527], ["N", 0.7444, 0.7329, 0.851], ["O", 0.1712, 0.8326, 0.6807], ["Sc", 0.9933, 0.8199, 0.937], ["N", 0.3152, 0.4868, 0.6783], ["Sc", 0.1788, 0.5058, 0.6473], ["N", 0.9884, 0.8207, 0.7227], ["N", 0.6737, 0.8389, 0.961], ["Sc", 0.8126, 0.4419, 0.9373], ["O", 0.4425, 0.4885, 0.7961], ["N", 0.9908, 0.4983, 0.962], ["N", 0.3017, 0.9328, 0.7434], ["O", 0.3128, 0.2794, 0.8546], ["Sc", 0.321, 0.3268, 0.9479], ["O", 0.1949, 0.1331, 0.7426], ["Sc", 0.4788, 0.9354, 0.8284], ["Zr", 0.3378, 0.3187, 0.6536], ["O", 0.1779, 0.999, 0.9123], ["Zr", 0.962, 0.4153, 0.8706], ["Sc", 0.0328, 0.0433, 0.7742], ["O", 0.3277, 0.6711, 0.9633], ["Sc", 0.9332, 0.8691, 0.8263], ["Zr", 0.8431, 0.0315, 0.9403], ["O", 0.418, 0.1548, 0.795], ["Zr", 0.635, 0.1291, 0.8812], ["O", 0.9371, 0.0697, 0.8987], ["N", 0.2942, 0.7756, 0.848], ["Sc", 0.1723, 0.5223, 0.7159], ["N", 0.5008, 0.3731, 0.6822], ["O", 0.6463, 0.0799, 0.7968], ["O", 0.0238, 0.3024, 0.72], ["O", 0.8261, 0.9874, 0.6851], ["O", 0.8239, 0.8005, 0.9126], ["O", 0.398, 0.5565, 0.8506], ["O", 0.4199, 0.0683, 0.6895], ["O", 0.3301, 0.1596, 0.9656], ["Sc", 0.5926, 0.2679, 0.7011], ["Sc", 0.4946, 0.5291, 0.7066], ["Sc", 0.4581, 0.4575, 0.884], ["O", 0.656, 0.3313, 0.9648], ["Zr", 0.8249, 0.6282, 0.8825], ["O", 0.8091, 0.3099, 0.9039], ["Sc", 0.8256, 0.1429, 0.8274], ["N", 0.3332, 0.8391, 0.9114], ["Sc", 0.3075, 0.1265, 0.8301], ["O", 0.1496, 0.5215, 0.8966], ["O", 0.0372, 0.8662, 0.7898], ["O", 0.6899, 0.3552, 0.6265], ["O", 0.5213, 0.7818, 0.7958], ["O", 0.1909, 0.1432, 0.6818], ["Sc", 0.439, 0.8932, 0.714], ["Sc", 0.6635, 0.0181, 0.6525], ["O", 0.8359, 0.1709, 0.9656], ["O", 0.7331, 0.1937, 0.681], ["Sc", 0.6962, 0.9521, 0.7738], ["Sc", 0.822, 0.1306, 0.7142], ["O", 0.1752, 0.8362, 0.6233], ["Sc", 0.1862, 0.2678, 0.7142], ["O", 0.2881, 0.3187, 0.9072], ["Zr", 0.7068, 0.8578, 0.8832], ["O", 0.63, 0.6976, 0.742], ["N", 0.9822, 0.658, 0.9123], ["O", 0.7933, 0.4706, 0.6821], ["N", 0.6495, 0.9727, 0.8548], ["Sc", 0.138, 0.1342, 0.8864], ["O", 0.0062, 0.4899, 0.6236], ["Sc", 0.833, 0.8476, 0.6513], ["O", 0.0627, 0.5181, 0.6789], ["Sc", 0.9891, 0.6501, 0.6957], ["N", 0.6241, 0.0298, 0.7365], ["N", 0.6427, 0.4878, 0.9046], ["O", 0.7581, 0.2586, 0.8505], ["Zr", 0.2141, 0.9962, 0.7099], ["N", 0.4943, 0.4981, 0.628], ["O", 0.9903, 0.9923, 0.9638], ["Sc", 0.4391, 0.6233, 0.7621], ["O", 0.5332, 0.2776, 0.742], ["O", 0.666, 0.9958, 0.9135], ["O", 0.1694, 0.3325, 0.6252], ["O", 0.4854, 0.9893, 0.9643], ["N", 0.8415, 0.6921, 0.6284], ["Sc", 0.3727, 0.2969, 0.7689], ["N", 0.8667, 0.9912, 0.8043], ["Sc", 0.4948, 0.8292, 0.9378], ["Sc", 0.2334, 0.371, 0.8274], ["O", 0.1983, 0.2072, 0.7991], ["O", 0.4842, 0.8542, 0.6724], ["O", 0.0534, 0.6024, 0.7334], ["Zr", 0.8009, 0.827, 0.7168], ["O", 0.3298, 0.1513, 0.6261], ["Sc", 0.4997, 0.6858, 0.6521], ["N", 0.4325, 0.069, 0.8598], ["O", 0.1603, 0.3241, 0.9658], ["O", 0.358, 0.6935, 0.7311], ["O", 0.1629, 0.8329, 0.964], ["N", 0.6803, 0.693, 0.6799], ["Sc", 0.5587, 0.6579, 0.8231], ["N", 0.0343, 0.3119, 0.8421], ["O", 0.5065, 0.0113, 0.6246], ["N", 0.5215, 0.6883, 0.9042], ["O", 0.4932, 0.4996, 0.9654], ["N", 0.6742, 0.853, 0.628], ["N", 0.3379, 0.431, 0.7394], ["Sc", 0.3252, 0.993, 0.9412], ["Sc", 0.3274, 0.9551, 0.6502], ["Sc", 0.6484, 0.6449, 0.9376], ["O", 0.919, 0.5609, 0.8536], ["Sc", 0.6762, 0.5202, 0.6524], ["O", 0.823, 0.6603, 0.9635], ["Sc", 0.0996, 0.778, 0.7572], ["Sc", 0.1458, 0.6271, 0.9346], ["Zr", 0.2452, 0.8892, 0.8759], ["Sc", 0.5124, 0.1044, 0.7637], ["Sc", 0.8501, 0.3637, 0.6532]]}, "definitions": "The barrier for holes is the channel's valence edge less the insulator's, and that for electrons is the insulator's conduction edge less the channel's. By our own rule, the glass's valence edge passes over one filled level for every 20 anions, which in oxides usually puts it 0.2 to 0.7 eV under the highest, and with nitrogen can put it further. Its conduction edge passes over up to as many empty levels that are spread over fewer than ten atoms.", "run_times": ["r²SCAN and HSE06 on the channel's crystal (8 atoms): 8 s on 16 vCPUs (Intel Xeon).", "melt, quench and vibrations of the glass with PET-MAD, 6 runs (108 atoms): 1,032 to 2,112 s each on 4 vCPUs (AMD EPYC, Intel Xeon).", "r²SCAN relaxation of the glass in the DFT code, 6 runs (108 atoms): 153 to 685 s each on 16 vCPUs (Intel Xeon).", "levels of the glass in the DFT code, once with HSE06 and twice with dielectric-dependent PBE0, 6 runs (108 atoms): 438 to 894 s each on 16 vCPUs (Intel Xeon).", "melt and quench of the insulator on the channel with PET-MAD, 10 runs (286 atoms): 1,206 to 2,056 s each on 16 vCPUs (AMD EPYC, Intel Xeon).", "r²SCAN relaxation of the stack in the DFT code, 10 runs (382 atoms): 222 to 568 s each on 16 vCPUs (Intel Xeon)."]}